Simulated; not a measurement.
{"material": "Re", "structure_type": "hcp", "space_group": "P6_3/mmc (194)", "method": "Plane-wave PAW DFT, on a perfect, fully ordered crystal. r²SCAN, PBEsol and RPBE each relaxed it at 0 K within its space group, and searched its primitive cell for a lower electronic or magnetic state. Each keeps its own lattice. The main method is r²SCAN, whose lattice and moments any further method takes, with no such search. Spin–orbit coupling is left out unless it's named. Each film or square line is a flawless single crystal at 295 K, with the bulk's bands, and with walls that are assumed to scatter every electron diffusely. Grain boundaries, liners, surface states and confinement are left out, so the narrowest widths only show that model's limit. It's solved in the relaxation-time approximation, in which each state takes the transport time of the nearest patch of the Fermi surface in the bulk's full Boltzmann solution for scattering by phonons. A mean is over 192 evenly spread orientations, as for long grains in series.", "lab_check": "This model passed its lab check on elemental metals' films. With diffuse faces the main method differed from 16 measured rises in resistivity of thin single-crystal films, of 6 elemental metals and nearly all from one laboratory, by 39% on average (12 too low), where our limit for passing is 50%, and gave about half of the one magnet's. It differed from 12 less certain values by a factor of 1.5 on average. An earlier study of this model missed a stricter limit on more films. Lines are unchecked. No compound has a firm check.", "conventional_cell_by_method": {"r²SCAN": {"a_A": 2.7583, "c_A": 4.462}, "PBEsol": {"a_A": 2.751, "c_A": 4.4421}, "RPBE": {"a_A": 2.7851, "c_A": 4.5003}}, "primitive_cell_in_r²SCAN": {"vectors_A": [[2.7583, 0.0, 0.0], [-1.3791, 2.3887, 0.0], [0.0, 0.0, 4.462]], "fractional_sites": [["Re", 0.3333, 0.6667, 0.75], ["Re", 0.6667, 0.3333, 0.25]]}, "doubts": ["Some of these results are doubtful; see the notes after them."], "largest_difference_from_a_fuller_solution_on_the_Cartesian_axes_at_5_to_20_nm_percent": {"PBEsol": 1.4, "RPBE": 1.9, "r²SCAN with spin–orbit coupling": 1.5}, "widths_nm": [2, 3, 4, 5, 7, 10, 15, 20, 30, 50], "mean_resistivity_uohm_cm": {"PBEsol": {"bulk": 12.6, "film": [27.4, 22.8, 20.4, 18.9, 17.1, 15.7, 14.6, 14.1, 13.5, 13.1], "line": [43.6, 33.4, 28.2, 25.0, 21.4, 18.7, 16.6, 15.5, 14.5, 13.7]}, "RPBE": {"bulk": 15.0, "film": [30.9, 26.0, 23.4, 21.7, 19.8, 18.3, 17.2, 16.6, 16.1, 15.6], "line": [47.9, 37.1, 31.6, 28.2, 24.4, 21.5, 19.2, 18.1, 17.1, 16.2]}, "r²SCAN with spin–orbit coupling": {"bulk": 15.9, "film": [35.0, 29.1, 26.0, 24.0, 21.7, 19.9, 18.5, 17.8, 17.1, 16.6], "line": [55.9, 42.8, 36.1, 32.0, 27.3, 23.8, 21.0, 19.7, 18.4, 17.3]}}, "least_and_most_of_the_orientations_tried_in_PBEsol_uohm_cm": {"film": {"5 nm": [13.9, 23.0], "10 nm": [11.8, 18.4], "20 nm": [10.6, 16.1]}, "line": {"5 nm": [18.0, 29.4], "10 nm": [13.8, 21.5], "20 nm": [11.6, 17.6]}}, "by_top_face_in_PBEsol_uohm_cm": {"(0001), with the current along [11-20]": {"film": {"5 nm": 23.0, "10 nm": 18.4, "20 nm": 16.1}, "line": {"5 nm": 29.4, "10 nm": 21.5, "20 nm": 17.6}}, "(0001), with the current at right angles to [11-20]": {"film": {"5 nm": 23.0, "10 nm": 18.4, "20 nm": 16.1}, "line": {"5 nm": 29.1, "10 nm": 21.4, "20 nm": 17.6}}, "(10-10), with the current along [-12-10]": {"film": {"5 nm": 20.7, "10 nm": 17.3, "20 nm": 15.6}, "line": {"5 nm": 29.4, "10 nm": 21.5, "20 nm": 17.6}}, "(10-10), with the current at right angles to [-12-10]": {"film": {"5 nm": 13.9, "10 nm": 11.8, "20 nm": 10.6}, "line": {"5 nm": 18.0, "10 nm": 13.8, "20 nm": 11.7}}, "(11-20), with the current along [0001]": {"film": {"5 nm": 14.0, "10 nm": 11.8, "20 nm": 10.6}, "line": {"5 nm": 18.0, "10 nm": 13.8, "20 nm": 11.6}}, "(11-20), with the current at right angles to [0001]": {"film": {"5 nm": 20.7, "10 nm": 17.3, "20 nm": 15.6}, "line": {"5 nm": 29.1, "10 nm": 21.4, "20 nm": 17.6}}, "(10-11), with the current along [-12-10]": {"film": {"5 nm": 21.2, "10 nm": 17.6, "20 nm": 15.7}, "line": {"5 nm": 29.4, "10 nm": 21.5, "20 nm": 17.6}}, "(10-11), with the current at right angles to [-12-10]": {"film": {"5 nm": 15.6, "10 nm": 13.0, "20 nm": 11.8}, "line": {"5 nm": 20.4, "10 nm": 15.4, "20 nm": 12.9}}}, "no_result": {"r²SCAN": "Its harmonic phonons have imaginary modes, of up to 1.3i meV, beside which the resistivity has no converged value. With any such modes left out, the bulk's mean came to 15.1 µΩ cm at 295 K, which may be far off."}, "mean_resistivity_of_a_10_nm_line": {"range_across_methods_as_percent_of_their_mean": 24.0, "over_copper's_in_the_same_functional": {"PBEsol": 2.33, "RPBE": 2.47, "r²SCAN with spin–orbit coupling": 2.93}}, "mean_resistivity_of_a_5_nm_line": {"range_across_methods_as_percent_of_their_mean": 24.0, "over_copper's_in_the_same_functional": {"PBEsol": 1.75, "RPBE": 1.83, "r²SCAN with spin–orbit coupling": 2.2}}, "notes_on_the_results": {"doubts": ["Its lattice has imaginary harmonic phonons at 295 K in r²SCAN, of up to 1.3i meV. Whether the real crystal keeps this structure wasn't calculated."]}, "run_times": ["r²SCAN relaxation of the crystal, with a search for lower electronic states, in the DFT code (2 atoms): 22 s on 16 vCPUs (AMD EPYC).", "PBEsol relaxation of the crystal, with a search for lower electronic states, in the DFT code (2 atoms): 23 s on 32 vCPUs (AMD EPYC).", "RPBE relaxation of the crystal, with a search for lower electronic states, in the DFT code (2 atoms): 24 s on 32 vCPUs (AMD EPYC).", "r²SCAN phonons and phonon-limited resistivity, in the DFT code (2 atoms): 291 s on 32 vCPUs (AMD EPYC).", "PBEsol phonons and phonon-limited resistivity, in the DFT code (2 atoms): 216 s on 32 vCPUs (AMD EPYC).", "RPBE phonons and phonon-limited resistivity, in the DFT code (2 atoms): 240 s on 32 vCPUs (AMD EPYC).", "r²SCAN with spin–orbit coupling phonons and phonon-limited resistivity, in the DFT code (2 atoms): 715 s on 32 vCPUs (Intel Xeon)."]}